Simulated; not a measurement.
{"formula": "SrV2O6", "space_group": "Pnma", "property": "core-level shift in X-ray photoemission", "of": {"line": "O 1s", "reference": "IrO₂, in space group 136"}, "method": {"name": "r²SCAN without spin–orbit coupling, with a core electron taken out of one atom in a supercell of 108 atoms, and the valence electrons relaxed (ΔSCF). Our own script subtracts the reference crystal's result", "program": "VASP 6.6.1, with our DFT code and pydefect 0.10.1 for a charged supercell's images", "known_error": "In our tests on 16 lines of oxides with a gap, 11 shifts were 0.4 to 1.5 eV above the measured ones, by 1.1 on average, and the others, which were Ti's and those of the narrow-gap Bi₂O₂Se, were up to 0.8 below them."}, "notes": ["The hole leaves the supercell charged. The screening part includes a correction of +0.42 eV for its periodic images, with the electrons' permittivity of 3.9 to 4.9 that our DFT code gives in r²SCAN.", "Counted from the valence band's top, as the known error's measurements of such crystals are too, a shift tells as much of that top as of the atom's charge. Counted from the Fermi level, as most spectra are, the line would lie higher by up to that top's real distance from the conduction band. The top is r²SCAN's, whose error differs between kinds of state, so a small shift between two crystals with unlike tops may be the functional's.", "The sites of O are numbered as the structure lists them, and a value without a site is the mean over its atoms.", "A positive shift is a higher binding energy than the reference's. The initial-state part is from the level's depth in the ground state, and the screening part is positive where the hole is screened less well than in the reference. Satellites, vibrations and surfaces are left out.", "The level's depth is from the crystal's own cell, and the screening part from two runs of the supercell with the same settings, with the hole and without. There the hole's atom is a species of its own, and the others may have softer PAW files.", "The reference was calculated at its measured structure.", "The remaining notes are on the crystal's structure and ground state.", "In our tests on thirteen oxides of pentavalent V, the gap in r²SCAN was from 13% narrower than the measured one to 30% wider, and more often wider."], "structure": {"cell": {"a": 9.688, "b": 3.645, "c": 12.72}, "sites": [["Sr", "4c", 0.1338, 0.25, 0.1175], ["V", "4c", 0.0025, 0.25, 0.6327], ["V", "4c", 0.2427, 0.25, 0.4065], ["O", "4c", 0.0336, 0.25, 0.4036], ["O", "4c", 0.171, 0.25, 0.6082], ["O", "4c", 0.2818, 0.25, 0.284], ["O", "4c", 0.308, 0.25, 0.9306], ["O", "4c", 0.3927, 0.25, 0.4749], ["O", "4c", 0.4744, 0.25, 0.7399]], "relaxed_in": "r²SCAN", "starting_structure": "a measured one from the Crystallography Open Database"}, "values": {"binding_energy_from_the_valence_band_top_eV": 527.7, "binding_energy_shift_eV": -2.3, "initial_state_part_eV": -3.44, "screening_part_eV": 1.13, "binding_energy_from_the_valence_band_top_by_site_eV": {"O1": 527.81, "O2": 527.52, "O3": 527.8, "O4": 527.74, "O5": 527.49, "O6": 527.82}, "binding_energy_shift_by_site_eV": {"O1": -2.19, "O2": -2.48, "O3": -2.2, "O4": -2.26, "O5": -2.51, "O6": -2.18}, "initial_state_part_by_site_eV": {"O1": -3.34, "O2": -3.57, "O3": -3.31, "O4": -3.43, "O5": -3.71, "O6": -3.27}, "screening_part_by_site_eV": {"O1": 1.15, "O2": 1.09, "O3": 1.11, "O4": 1.17, "O5": 1.2, "O6": 1.09}, "counted_from": "the valence band's top", "reference_counted_from": "the Fermi level"}, "ground_state": {"method": "r²SCAN", "program": "our DFT code", "energy_above_hull_meV_per_atom": 0, "magnetic_order": "none"}, "run_times": {"this_property": ["Our DFT code, r²SCAN DFPT permittivity and Born charges with their ground state (36 atoms, 20 k-points, further k-points of its own for the field's response): 26 s on 16 vCPUs (AMD EPYC).", "pydefect, image-charge correction: 1 s on 4 vCPUs (AMD EPYC).", "Its runs, timed or not, include those on its reference."]}}